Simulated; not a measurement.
{"formula": "C10H14S2", "space_group": "C2/c", "property": "orbital make-up of the electronic states", "method": {"name": "r²SCAN+rVV10, with Löwdin's projections of the states", "program": "our DFT code", "known_error": "In our tests on 61 crystals, our DFT code and VASP agreed within 0.05 eV on a centre and 1 point on a share nine times in ten, but another choice of orbitals often changes a share by 10 to 60% of itself, and typically moves a centre by 0.1 eV, or by 0.3 for an early metal's d and 0.7 for a metal's p."}, "notes": ["Our DFT code projects the states on free atoms' orbitals, made orthogonal by Löwdin's method, and our own script averages over energy, so counts and shares are approximate.", "A shell's centre is the mean energy of the middle 80% of its filled states, over all its element's atoms, and its marks are the means around their 10% and 90% points. Its count includes its share of the bonds, so a formally empty shell has one too.", "Energies are from the valence-band top, and states are counted down to −12 eV, or −17 for C 2p and S 3p. A shell may have gaps between its marks, so its centre is a mean and needn't be a level. Weight in a distant band can pull a mark far out, and the centre too.", "The shares of the highest filled and the lowest empty state are means over any states that are degenerate with them. Those within 0.3 eV can differ, since a flatter band nearby can outweigh that state.", "The rest of the states lies in shells that aren't named, such as most elements' outer s, or in no orbital, as between the atoms.", "The remaining notes are on the crystal's structure and ground state.", "In a crystal of molecules, the gap in r²SCAN+rVV10 was typically 35 to 45% narrower than by G₀W₀ in our tests."], "values": {"filled_shells": {"C 2p": {"electrons_per_atom": 3.2, "centre_eV": null, "lower_mark_eV": null, "upper_mark_eV": -1.9}, "H 1s": {"electrons_per_atom": 0.7, "centre_eV": -5.71, "lower_mark_eV": -9.6, "upper_mark_eV": -3.0}, "S 3p": {"electrons_per_atom": 4.2, "centre_eV": -2.62, "lower_mark_eV": -7.9, "upper_mark_eV": -0.2}}, "shares_within_0.3_eV_of_the_valence_band_top_percent": {"S 3p": 84, "C 2p": 8, "H 1s": 7, "the rest": 2}, "shares_within_0.3_eV_of_the_conduction_band_bottom_percent": {"C 2p": 72, "S 3p": 15, "H 1s": 3, "the rest": 11}, "shares_of_the_highest_filled_state_percent": {"S 3p": 83, "C 2p": 9, "H 1s": 6, "the rest": 1}, "shares_of_the_lowest_empty_state_percent": {"C 2p": 66, "S 3p": 19, "H 1s": 3, "the rest": 12}}, "structure": {"cell": {"a": 14.656, "b": 7.828, "c": 9.251, "beta": 110.45}, "sites": [["C", "8f", 0.0343, 0.065, 0.2137], ["C", "8f", 0.0353, 0.3753, 0.2146], ["C", "8f", 0.069, 0.2194, 0.1795], ["C", "8f", 0.0769, 0.4629, 0.6771], ["C", "8f", 0.2475, 0.4644, 0.422], ["H", "8f", 0.0207, 0.3662, 0.6287], ["H", "8f", 0.0612, 0.0542, 0.6842], ["H", "8f", 0.1121, 0.4888, 0.5929], ["H", "8f", 0.1232, 0.2207, 0.1242], ["H", "8f", 0.191, 0.0141, -0.0173], ["H", "8f", 0.2112, 0.3658, 0.4653], ["H", "8f", 0.227, 0.0904, 0.6657], ["S", "8f", 0.1658, 0.3596, 0.845]], "relaxed_in": "r²SCAN+rVV10", "starting_structure": "a measured one from the Crystallography Open Database"}, "ground_state": {"method": "r²SCAN+rVV10", "program": "our DFT code", "energy_above_hull_meV_per_atom": 100, "magnetic_order": "none"}, "notes_on_the_results": {"notes": ["Part of C 2p lies far down, among the s bands, which pull its lower mark down to −11.1 eV, and can pull its centre too, which comes out at −5.53 eV, so neither is given as a value."]}, "run_times": {"this_property": ["Our DFT code, r²SCAN+rVV10 single point with density of states (52 atoms, 48 k-points, 448-point k-mesh for the density of states): 2.2 min on 16 vCPUs (Intel Xeon)."]}}